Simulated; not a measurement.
{"formula": "KAg2SnF8", "space_group": "P2/m", "property": "band gap", "method": {"name": "HSE06, without phonons or spin–orbit coupling, but for the values that name the coupling", "program": "dft", "known_error": "We have no test on such magnets, and in our tests on 44 magnetic insulators of 3d metals HSE06 missed the measured gap by 0.7 eV on average."}, "notes": ["Whether the gap is direct is judged in the zone of the magnetic cell, which is twice as large as the crystal's primitive cell and folds its bands.", "That is with the moments along c, and is only an estimate, since a magnet's band edges may be other states in the two methods.", "The remaining notes are on the crystal's structure and ground state.", "r²SCAN can choose the wrong magnetic order, or give one to a crystal that really has none."], "values": {"band_gap_eV": 1.38, "gap_type": "indirect, but nearly direct", "least_direct_gap_eV": 1.39, "band_gap_with_spin_orbit_eV": 1.37, "sizes_of_the_largest_moments_within_atomic_spheres_μB": {"Ag": 0.29, "F": 0.18}}, "structure": {"cell": {"a": 4.713, "b": 7.443, "c": 5.321, "beta": 96.01}, "sites": [["K", "1a", 0, 0, 0], ["Ag", "2l", 0.5, 0.2415, 0.5], ["Sn", "1b", 0, 0.5, 0], ["F", "2m", 0.4946, 0, 0.2658], ["F", "2n", 0.3607, 0.5, 0.2376], ["F", "4o", 0.1295, 0.3083, 0.7849]], "relaxed_in": "r²SCAN", "starting_structure": "a calculated one from the Alexandria database"}, "ground_state": {"method": "r²SCAN", "program": "dft", "energy_above_hull_meV_per_atom": 54, "band_gap_eV": 0.64, "band_gap_with_spin_orbit_eV": 0.62, "magnetic_order": "antiferromagnetic"}, "notes_on_the_results": {"notes": ["The gap with spin–orbit coupling is HSE06's, less the 0.01 eV that the coupling takes from the gap in r²SCAN on this structure."]}, "run_times": {"this_property": ["HSE06 single point with band energies (24 atoms, 24 k-points, bands at 5 k-points, spin-polarised): 77 s on 16 vCPUs (Intel Xeon)."]}}